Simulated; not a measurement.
{"formula": "WMo3Se8", "space_group": "P-6m2", "property": "pair of antisites", "of": {"defect": "Mo and W on each other's sites", "charge": 0}, "method": {"name": "r²SCAN+rVV10 supercell, relaxed in a fixed cell", "program": "dft", "known_error": "It wasn't checked against measurement; in seven tests a larger cell changed it by up to 0.34 eV, and may change it by more where the two atoms aren't neighbours or leave their sites."}, "notes": ["Two nearby atoms of unlike elements, from among Mo and W, were exchanged in a supercell of 108 atoms that repeats every 9.9 Å, and all atoms were relaxed in the fixed cell.", "Only the neutral defect was calculated, though in a crystal with a gap a charged one may cost less.", "An element's sites are numbered in the order in which the structure lists them.", "The values leave out spin–orbit coupling."], "caution": "The crystal's structure or ground state is in some doubt; see the notes after the results.", "structure": {"cell": {"a": 3.304, "c": 26.215}, "sites": [["W", "1a", 0, 0, 0], ["Mo", "1b", 0, 0, 0.5], ["Mo", "2h", "1/3", "2/3", 0.2502], ["Se", "2g", 0, 0, 0.187], ["Se", "2g", 0, 0, 0.3135], ["Se", "2h", "1/3", "2/3", 0.0635], ["Se", "2h", "1/3", "2/3", 0.4368]], "relaxed_in": "r²SCAN+rVV10", "starting_structure": "an ordered model of a disordered alloy, made by putting other elements into a structure from the Materials Project or the Crystallography Open Database and relaxing it with the learned potential PET-OMat"}, "values": {"energy_to_exchange_two_nearby_atoms_eV": -0.03}, "ground_state": {"method": "r²SCAN+rVV10", "program": "dft", "energy_above_hull_meV_per_atom": 0, "magnetic_order": "none"}, "notes_on_the_results": {"notes": ["The cheapest pair is Mo2–W (6.83 Å), whose exchange takes −0.03 eV. Since that is below zero, the crystal is lower with some atoms exchanged than in this order.", "The mean distance to the atoms that were nearest to each site goes from 2.53 to 2.53 Å with W on Mo2's site (6 Se) and from 2.53 to 2.53 Å with Mo on W's site (6 Se).", "The crystal's gap in r²SCAN+rVV10 is 0.98 eV, and the swap leaves no level deep in it, and no free electrons or holes.", "A learned potential (PET-OMat) gave DFT its first guesses, and found no other low minimum by pushing the atoms around this pair, leaving aside any in which it goes back. Also relaxed: Mo2–W (7.59 Å), at the same energy.", "The remaining notes are on the crystal's structure and ground state.", "At its size, the gap in r²SCAN+rVV10 is typically 20 to 40% too narrow, by our tests, and can be under half the real one."]}, "run_times": {"this_property": ["The learned potential PET-OMat, relaxations of a supercell with an antisite pair (108 atoms, 2 defect positions): 34 s on 16 vCPUs (Intel Xeon).", "r²SCAN+rVV10 relaxation in a fixed cell, 3 runs (108 atoms, 9 k-points): from 2.2 min to 2.8 min (both of those: 5 steps) on 16 vCPUs (AMD EPYC), summing to 7.4 min.", "r²SCAN+rVV10 single point, 6 runs (108 atoms): from 3.1 min (9 k-points, spin-polarised) to 5.3 min (32 k-points) on 16 vCPUs (AMD EPYC), summing to 23 min.", "r²SCAN+rVV10 single point, 2 runs (12 atoms): 13 s (81 k-points) and 31 s (288 k-points) on 4 vCPUs (AMD EPYC).", "Together these used 8.4 vCPU-hours.", "Its runs, timed or not, include those on the perfect crystal."]}}